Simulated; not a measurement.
{"formula": "Sc3MgN", "space_group": "Pm", "property": "plasma frequency and Fermi velocity", "method": {"name": "r²SCAN", "program": "The DFT code and BoltzTraP2 26.3.1", "known_error": "In our tests on 28 metals, its plasma frequencies missed the measured ones by 13% in the median and were mostly too high, most of all in the magnets Fe and FeSn, at 1.7 and 2.6 times the measured."}, "notes": ["BoltzTraP2 interpolated the bands from 281 irreducible k-points. The sums over the Fermi surface are at 300 K, without spin–orbit coupling. The plasma frequency is Drude's, unscreened. All electrons are taken to have one mean free path λ, which isn't calculated. Correlations that make electrons heavier are left out.", "These are the figures of the magnetic order that is given, and can change much with that order.", "The remaining notes are on the crystal's structure and ground state.", "r²SCAN can give a metal moments that are too large, or that the real one lacks, and can choose the wrong order."], "caution": "The crystal's structure or ground state is in some doubt; see the notes after the results.", "structure": {"cell": {"a": 5.589, "b": 3.229, "c": 10.73, "beta": 99.17}, "sites": [["Sc", "1a", 0, 0, 0], ["Sc", "1a", 0.183, 0, 0.5088], ["Sc", "1a", 0.5906, 0, 0.7372], ["Sc", "1b", 0.087, 0.5, 0.7375], ["Sc", "1b", 0.6866, 0.5, 0.506], ["Sc", "1b", 0.9265, 0.5, 0.2428], ["Mg", "1a", 0.4177, 0, 0.2485], ["Mg", "1b", 0.4998, 0.5, 0.9972], ["N", "1a", 0.886, 0, 0.6234], ["N", "1b", 0.3899, 0.5, 0.6268]], "relaxed_in": "r²SCAN", "starting_structure": "a calculated one from the Alexandria database"}, "values": {"plasma_frequency_eV": 2.12, "rms_fermi_velocity_1e5_m_per_s": 2.3, "resistivity_times_mean_free_path_1e-16_ohm_m2": 26.7, "lowest_plasma_frequency_eV": 1.4, "highest_plasma_frequency_eV": 2.57, "resistivity_times_mean_free_path_along_best_axis_1e-16_ohm_m2": 19.4, "resistivity_times_mean_free_path_along_worst_axis_1e-16_ohm_m2": 54.2, "spin_polarisation_of_current_percent": 18}, "ground_state": {"method": "r²SCAN", "program": "dft", "energy_above_hull_meV_per_atom": 74, "magnetic_order": "ferromagnetic", "kind_of_order_is_decided_in_this_method": false}, "notes_on_the_results": {"notes": ["The plasma frequency is 2.57 eV along b, 2.22 at 4° from the normal to the bc plane and 1.40 at 4° from c, with a root mean square of 2.12.", "The resistivity times λ is 19.4 × 10⁻¹⁶ Ω m² along b, 23.6 at 5° from a and 54.2 at 5° from the normal to the ab plane, with a harmonic mean of 26.7.", "The mean plasma frequency is 1.63 eV for the majority spin and 1.36 eV for the minority spin, which add in squares. In these sums the two spins have 0.35 and 0.27 states per eV and atom, with root-mean-square velocities of 2.37 and 2.22 × 10⁵ m/s. With one relaxation time, the current's spin polarisation is 18%, in favour of the majority spin.", "The remaining notes are on the crystal's structure and ground state.", "The crystal lies 74 meV per atom above another structure of this formula, one from Alexandria in space group Pm-3m.", "The magnetic order is undecided, since the lowest states are too close to rank with confidence."]}, "run_times": {"this_property": ["r²SCAN single point with band energies, 3 runs (10 atoms, 512 k-points, spin-polarised): from 54 s (bands at 116 k-points) to 79 s (bands at 320 k-points) on 16 vCPUs (AMD EPYC), summing to 3.4 min.", "BoltzTraP2, band interpolation and Boltzmann transport, 2 runs (10 atoms, 13 bands): 5 s (116 irreducible k-points) and 5 s (281 irreducible k-points) on 4 vCPUs (AMD EPYC).", "Together these used 55 vCPU-minutes."]}}